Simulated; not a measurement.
{"formula": "C20H22N2O10", "space_group": "P-1", "property": "orbital make-up of the electronic states", "method": {"name": "r²SCAN+rVV10, with Löwdin's projections of the states", "program": "our DFT code", "known_error": "In our tests on 61 crystals, our DFT code and VASP agreed within 0.05 eV on a centre and 1 point on a share nine times in ten, but another choice of orbitals often changes a share by 10 to 60% of itself, and typically moves a centre by 0.1 eV, or by 0.3 for an early metal's d and 0.7 for a metal's p."}, "notes": ["Our DFT code projects the states on free atoms' orbitals, made orthogonal by Löwdin's method, and our own script averages over energy, so counts and shares are approximate.", "A shell's centre is the mean energy of the middle 80% of its filled states, over all its element's atoms, and its marks are the means around their 10% and 90% points. Its count includes its share of the bonds, so a formally empty shell has one too.", "Energies are from the valence-band top, and states are counted down to −12 eV. A shell may have gaps between its marks, so its centre is a mean and needn't be a level. Weight in a distant band can pull a mark far out, and the centre too.", "The shares of the highest filled and the lowest empty state are means over any states that are degenerate with them. Those within 0.3 eV can differ, since a flatter band nearby can outweigh that state.", "The rest of the states lies in shells that aren't named, such as most elements' outer s, or in no orbital, as between the atoms.", "The remaining notes are on the crystal's structure and ground state.", "In a crystal of molecules, the gap in r²SCAN+rVV10 was typically 35 to 45% narrower than by G₀W₀ in our tests."], "caution": "Some of these results are doubtful; see the notes after them.", "structure": {"cell": {"a": 5.97, "b": 8.72, "c": 9.649, "alpha": 68.91, "beta": 79.18, "gamma": 84.53}, "sites": [["C", "2i", -0.0063, 0.3824, 0.3129], ["C", "2i", 0.0553, 0.3777, 0.5762], ["C", "2i", 0.0862, 0.5592, 0.5554], ["C", "2i", 0.0752, 0.9625, 0.0467], ["C", "2i", 0.2633, 0.8549, 1.0156], ["C", "2i", 0.2945, 0.8032, 0.8912], ["C", "2i", 0.2755, 0.2908, 0.5421], ["C", "2i", 0.3858, 0.2905, 0.9189], ["C", "2i", 0.4865, 0.7113, 0.8646], ["C", "2i", 0.4254, 0.8026, 0.1126], ["H", "2i", 0.0423, 0.6924, 0.3158], ["H", "2i", 0.0623, 0.9823, 0.1529], ["H", "2i", 0.1733, 0.8331, 0.814], ["H", "2i", 0.1776, 0.8815, 0.4931], ["H", "2i", 0.2007, 0.058, 0.3732], ["H", "2i", 0.2635, 0.5943, 0.5132], ["H", "2i", 0.2517, 0.3337, 0.8511], ["H", "2i", 0.2111, 0.3969, 0.0752], ["H", "2i", 0.5238, 0.6712, 0.7683], ["H", "2i", 0.4042, 0.8382, 0.2109], ["H", "2i", 0.4625, 0.0976, 0.6136], ["O", "2i", 0.0063, 0.2277, 0.3458], ["O", "2i", 0.0379, 0.4853, 0.1817], ["O", "2i", 0.2727, 0.948, 0.3989], ["O", "2i", 0.3025, 0.1414, 0.64], ["O", "2i", 0.4199, 0.3556, 0.433], ["N", "2i", 0.3582, 0.3318, 0.0424]], "relaxed_in": "r²SCAN+rVV10", "starting_structure": "a measured one from the Crystallography Open Database"}, "values": {"filled_shells": {"C 2p": {"electrons_per_atom": 2.6, "centre_eV": -4.75, "lower_mark_eV": -9.0, "upper_mark_eV": -1.2}, "H 1s": {"electrons_per_atom": 0.6, "centre_eV": -5.97, "lower_mark_eV": -9.5, "upper_mark_eV": -2.8}, "O 2p": {"electrons_per_atom": 4.8, "centre_eV": -3.04, "lower_mark_eV": -7.2, "upper_mark_eV": -0.3}, "N 2p": {"electrons_per_atom": 3.4, "centre_eV": -6.41, "lower_mark_eV": -10.7, "upper_mark_eV": -2.2}}, "shares_within_0.3_eV_of_the_valence_band_top_percent": {"O 2p": 79, "C 2p": 15, "N 2p": 2, "H 1s": 2, "the rest": 3}, "shares_within_0.3_eV_of_the_conduction_band_bottom_percent": {"C 2p": 78, "N 2p": 19, "the rest": 2}, "shares_of_the_highest_filled_state_percent": {"O 2p": 87, "C 2p": 9, "N 2p": 2, "H 1s": 1, "the rest": 2}, "shares_of_the_lowest_empty_state_percent": {"C 2p": 77, "N 2p": 20, "the rest": 2}}, "ground_state": {"method": "r²SCAN+rVV10", "program": "our DFT code", "energy_above_hull_meV_per_atom": 184, "magnetic_order": "none"}, "notes_on_the_results": {"notes": ["What a shell has below the lowest energy that is counted, as in the 2s bands of N, O and F, is left out, so its count can be short. That limit may run through a band here, so the marks and centres of N 2p may depend on it.", "The remaining notes are on the crystal's structure and ground state.", "The crystal's relaxation moved far from the starting structure.", "Its volume ends 9% smaller and its cell's b ends 7% shorter than in the measured structure from which it began. The calculation leaves out thermal and zero-point expansion."]}, "run_times": {"this_property": ["Our DFT code, r²SCAN+rVV10 single point with density of states (54 atoms, 45 k-points, 490-point k-mesh for the density of states): 89 s on 16 vCPUs (AMD EPYC)."]}}